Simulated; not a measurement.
{"formula": "NaTcBr5", "space_group": "C2/c", "property": "orbital make-up of the electronic states", "method": {"name": "r²SCAN+rVV10, with Löwdin's projections of the states", "program": "our DFT code", "known_error": "In our tests on 61 crystals, our DFT code and VASP agreed within 0.05 eV on a centre and 1 point on a share nine times in ten, but another choice of orbitals often changes a share by 10 to 60% of itself, and typically moves a centre by 0.1 eV, or by 0.3 for an early metal's d and 0.7 for a metal's p."}, "notes": ["Our DFT code projects the states on free atoms' orbitals, made orthogonal by Löwdin's method, and our own script averages over energy, so counts and shares are approximate.", "A shell's centre is the mean energy of the middle 80% of its filled states, over all its element's atoms, and its marks are the means around their 10% and 90% points. Its count includes its share of the bonds, so a formally empty shell has one too.", "Energies are from the valence-band top, and states are counted down to −12 eV, or −17 for Br 4p. A shell may have gaps between its marks, so its centre is a mean and needn't be a level. Weight in a distant band can pull a mark far out, and the centre too.", "The shares of the highest filled and the lowest empty state are means over any states that are degenerate with them. Those within 0.3 eV can differ, since a flatter band nearby can outweigh that state.", "The rest of the states lies in shells that aren't named, such as most elements' outer s, or in no orbital, as between the atoms. Most metals' empty p shells aren't projected on, so their neighbours' counts and shares take in part of that weight.", "These states are calculated without spin–orbit coupling, which would split Br 4p.", "The remaining notes are on the crystal's structure and ground state.", "Without a U, the gap in r²SCAN+rVV10 of a compound with moments on an open d shell can be several times too narrow.", "r²SCAN+rVV10 can choose the wrong magnetic order, or give one to a crystal that really has none."], "caution": "The crystal's structure or ground state is in some doubt; see the notes after the results.", "structure": {"cell": {"a": 7.815, "b": 11.647, "c": 9.187, "beta": 107.39}, "sites": [["Na", "4e", 0, 0.4086, 0.25], ["Tc", "4a", 0, 0, 0], ["Br", "4e", 0, 0.0989, 0.25], ["Br", "8f", 0.1368, 0.1801, 0.626], ["Br", "8f", 0.1945, 0.4164, 0.9658]], "relaxed_in": "r²SCAN+rVV10", "starting_structure": "a calculated one from the Alexandria database"}, "values": {"filled_shells": {"Tc 4d": {"electrons_per_atom": 5.3, "centre_eV": -2.94, "lower_mark_eV": -4.4, "upper_mark_eV": -0.5}, "Br 4p": {"electrons_per_atom": 5.3, "centre_eV": -2.15, "lower_mark_eV": -4.2, "upper_mark_eV": -0.6}}, "shares_within_0.3_eV_of_the_valence_band_top_percent": {"Br 4p": 78, "Tc 4d": 21, "the rest": 1}, "shares_within_0.3_eV_of_the_conduction_band_bottom_percent": {"Tc 4d": 63, "Br 4p": 33, "the rest": 4}, "shares_of_the_highest_filled_state_percent": {"Br 4p": 80, "Tc 4d": 19, "the rest": 1}, "shares_of_the_lowest_empty_state_percent": {"Tc 4d": 61, "Br 4p": 35, "the rest": 4}}, "ground_state": {"method": "r²SCAN+rVV10", "program": "our DFT code", "energy_above_hull_meV_per_atom": 40, "magnetic_order": "antiferromagnetic"}, "notes_on_the_results": {"notes": ["The remaining notes are on the crystal's structure and ground state.", "The crystal's relaxation moved far from the starting structure.", "The crystal's strongest bonds, judged by their lengths, formed layers before its relaxation, and now form a three-dimensional network."]}, "run_times": {"this_property": ["Our DFT code, r²SCAN+rVV10 single point with density of states (28 atoms, 36 k-points, 280-point k-mesh for the density of states, spin-polarised): 3.6 min on 16 vCPUs (Intel Xeon)."]}}